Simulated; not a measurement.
{"formula": "Ga4SnSe7", "space_group": "Pc", "property": "spin–orbit splittings at the band edges", "method": {"name": "r²SCAN with spin–orbit coupling", "program": "dft", "known_error": "In our tests on 11 semiconductors with no atom heavier than tellurium, r²SCAN's split-off energies were typically 5% under the measured ones (in Carrier and Wei, arXiv:cond-mat/0403409), while its gaps are usually too narrow, and its spin splittings have had only one test against measurement (Sakano et al., arXiv:1205.3005)."}, "notes": ["The bands, and so the gap, were made self-consistent with spin–orbit coupling, with no atom moved.", "Coordinates of k are in the reciprocal axes of the conventional cell.", "The remaining notes are on the crystal's structure and ground state.", "The gap in r²SCAN+rVV10 is typically 20 to 30% too narrow, by our tests."], "structure": {"cell": {"a": 7.592, "b": 6.676, "c": 13.044, "beta": 106.78}, "sites": [["Ga", "2a", 0, 0.0614, 0], ["Ga", "2a", 0.2489, 0.4238, 0.5076], ["Ga", "2a", 0.3726, 0.2476, 0.2429], ["Ga", "2a", 0.5031, 0.073, 0.0028], ["Sn", "2a", 0.847, 0.3685, 0.1936], ["Se", "2a", 0.0909, 0.0583, 0.194], ["Se", "2a", 0.2115, 0.2444, 0.9232], ["Se", "2a", 0.3727, 0.413, 0.695], ["Se", "2a", 0.487, 0.2683, 0.4393], ["Se", "2a", 0.6096, 0.0537, 0.1965], ["Se", "2a", 0.7293, 0.2676, 0.9535], ["Se", "2a", 0.9539, 0.2745, 0.4344]], "relaxed_in": "r²SCAN+rVV10", "starting_structure": "a measured one from the Crystallography Open Database"}, "values": {"r²SCAN_gap_without_the_coupling_eV": 2.16, "r²SCAN_gap_with_the_coupling_eV": 2.14, "valence_top_at": "near k = (0.42, 0, −0.17)", "conduction_bottom_at": "Γ", "valence_spin_splitting_meV": 14, "valence_spin_splitting_coefficient_α_eV_Å": 0.07, "conduction_spin_splitting_meV": 0, "conduction_spin_splitting_coefficient_α_eV_Å": 0.13}, "measured": ["Measured: band gap 2.55 eV (monoclinic, single crystal).", "Measured: band gap 2.55 eV."], "ground_state": {"method": "r²SCAN+rVV10", "program": "dft", "energy_above_hull_meV_per_atom": 0, "magnetic_order": "none"}, "notes_on_the_results": {"notes": ["Without the coupling, neither edge is a threefold level that lies clear of the other bands, so no split-off energy is given.", "Spins at the valence edge: the band's two branches lie 14 meV apart. The edge lies 0.125 Å⁻¹ from the zone-boundary point k = (0.5, 0, 0), where time reversal makes them meet, and 9.2 meV higher than the band there. Near that point they part by 2αk, with a linear coefficient α of 0.07 eV Å along [3 0 2], 0.06 along [0 1 0], and next to nothing at right angles to both. The spins mix Rashba's pattern with Dresselhaus's. Their component along any one axis makes up at most 61% of their squared length, with each direction of k weighted by its splitting squared. Rashba's pattern makes up 38% of the spins' squared length, with the same weights.", "Spins at the conduction edge: the band's two branches lie within 1 meV of each other. Near Γ they part by 2αk, with a linear coefficient α of 0.13 eV Å roughly along [1 0 0], 0.05 along [0 1 0], and next to nothing at right angles to both. The spins mix Rashba's pattern with Dresselhaus's. Their component along any one axis makes up at most 88% of their squared length, with each direction of k weighted by its splitting squared. Rashba's pattern makes up 81% of the spins' squared length, with the same weights."]}, "run_times": {"this_property": ["r²SCAN single point (24 atoms, 18 k-points): 22 s on 4 vCPUs (AMD EPYC).", "r²SCAN single point (24 atoms, 72 k-points): 27 s on 16 vCPUs (AMD EPYC).", "r²SCAN single point with band energies, 2 runs (24 atoms, 18 k-points): 24 s (bands at 21 k-points) and 36 s (bands at 68 k-points) on 16 vCPUs (AMD EPYC).", "r²SCAN+SOC single point with band energies (24 atoms, 18 k-points, with a search for the band edges over many further k-points): 5.5 min on 16 vCPUs (AMD EPYC).", "Together these used 1.9 vCPU-hours."]}}